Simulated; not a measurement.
{"formula": "HfTi3C4", "space_group": "Pm-3m", "property": "surface energy and work function", "of": {"face": "(1 1 0)", "termination": "half a plane of Ti2C2, with HfTiC2 at 1.56 Å beneath it as cut"}, "method": {"name": "r²SCAN on a slab", "program": "dft", "known_error": "In our r²SCAN tests, work functions were 0.2 eV too low on average and up to 0.7 (37 faces of 16 crystals), and five elements' mean surface energies within 21% of measurement; compounds' are untested."}, "notes": ["The surface stress is rough: in our test on one face of a metal, it went from 0.8 to 1.9 N/m with the mesh and the thickness.", "The cut leaves half of one plane on each side, and a face that ends in a whole plane can have very different values.", "The cut breaks 21.7 Ti–C (2.21 Å) and 7.2 Hf–C (2.21 Å) bonds per nm², for the two new faces together.", "The slab is bare and stoichiometric. A learned potential (PET-OMat) chose its cut and starting positions, from which r²SCAN relaxed it. A reconstruction may have been missed, and no other thickness was tried.", "The values leave out spin–orbit coupling."], "structure": {"cell": {"a": 4.419}, "sites": [["Hf", "1a", 0, 0, 0], ["Ti", "3c", 0, 0.5, 0.5], ["C", "1b", 0.5, 0.5, 0.5], ["C", "3d", 0.5, 0, 0]], "relaxed_in": "r²SCAN", "starting_structure": "a calculated one from the Alexandria database", "slab": {"atoms": 32, "thickness_A": 12.5, "surface_cell": {"a": 4.42, "b": 6.25, "gamma": 90.0}}}, "values": {"surface_energy_J_per_m2": 2.73, "work_function_eV": 4.29, "tensile_surface_stress_averaged_over_directions_N_per_m": 0.9, "outer_atoms_move_out_from_slab_middle_A": {"Ti": -0.24, "C": -0.13}}, "ground_state": {"method": "r²SCAN", "program": "dft", "energy_above_hull_meV_per_atom": 54, "magnetic_order": "none"}, "run_times": {"this_property": ["The learned potential PET-OMat, first guess at the structure, which DFT may not use (8 atoms): 8 s on 4 vCPUs (Intel Xeon).", "The learned potential PET-OMat, screening and relaxations of candidate slabs, 3 runs (at most 112 atoms): from 38 s (1 face) to 92 s (7 faces) on 16 vCPUs (AMD EPYC), summing to 2.9 min.", "r²SCAN relaxation in a fixed cell (24 atoms, 81 k-points, cell with vacuum, 5 steps): 40 s on 4 vCPUs (Intel Xeon Platinum 8488C).", "r²SCAN single point, 2 runs: 14 s (8 atoms, 2,535 k-points) and 43 s (24 atoms, 169 k-points, cell with vacuum) on 4 vCPUs.", "r²SCAN relaxation in a fixed cell, 2 runs (cell with vacuum): 39 s (32 atoms, 54 k-points, 5 steps) and 75 s (48 atoms, 36 k-points, 6 steps) on 16 vCPUs (AMD EPYC).", "r²SCAN single point, 2 runs (cell with vacuum): 48 s (32 atoms, 117 k-points) and 76 s (48 atoms, 78 k-points) on 16 vCPUs (AMD EPYC).", "r²SCAN single point, 2 runs (8 atoms): 47 s (2,457 k-points) and 52 s (2,574 k-points) on 4 vCPUs (AMD EPYC).", "Together these used 2.0 vCPU-hours.", "These runs were for 3 cuts of its faces together."]}}